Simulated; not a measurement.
{"formula": "ZrSe3", "space_group": "P2_1/m", "property": "point defect", "of": {"defect": "Se vacancy", "site": ["Se", "2e", 0.6141, 0.25, 0.8326]}, "method": {"name": "HSE06 supercell at one k-point, with the atoms held where r²SCAN+rVV10 left them after a search in PBEsol, and corrected for its size", "program": "VASP 6.6.1, with our DFT code for the band gap and the permittivities, and pydefect 0.10.1 for the correction", "known_error": "Seven anion vacancies' levels were 0.5 eV from measured ones on average."}, "notes": ["VASP then ran HSE06 on one of the defect's structures and on the perfect cell, with the atoms held. Those are the states that were stable in r²SCAN or might become so, and the hybrid hasn't tested any other charge. The valence-band top is the perfect cell's highest level, moved by r²SCAN's step from its k-point to the true top, and the gap of 1.0 eV is HSE06's by our DFT code.", "Only the nearest neighbours are listed, so longer bonds may be left out."], "caution": "The crystal's structure or ground state is in some doubt; see the notes after the results.", "values": {"host_band_gap_eV": 1.04, "stable_charges": [0], "transition_levels": []}, "structure": {"cell": {"a": 5.438, "b": 3.762, "c": 9.494, "beta": 97.56}, "sites": [["Zr", "2e", 0.2144, 0.25, 0.3435], ["Se", "2e", 0.0446, 0.25, 0.8267], ["Se", "2e", 0.6141, 0.25, 0.8326], ["Se", "2e", 0.737, 0.25, 0.4456]], "relaxed_in": "r²SCAN+rVV10", "starting_structure": "a measured one from the Crystallography Open Database"}, "ground_state": {"method": "r²SCAN+rVV10", "program": "our DFT code", "energy_above_hull_meV_per_atom": 0, "magnetic_order": "none"}, "notes_on_the_results": {"notes": ["Charges from +2 to −2 were calculated, in a supercell of 48 atoms whose images lie 10.3 Å apart. There, at one mean-value k-point, away from Γ, VASP relaxed twelve defect structures with PBEsol, and then, with r²SCAN+rVV10, the best at each charge that the defect held. A relaxation stops, often at its first step in the second functional, once it is predicted to gain under 4 meV more in the first or 8 meV in the second, and that gain is counted. One that runs out of steps may have up to 50 meV left. The size correction (after Kumagai and Oba) uses a static permittivity of 6.9 to 17.4 by axis. Of three sites it is on the one that is lowest at a charge of 0, by 0.00 and 2.36 eV in PBEsol. Its other charges were started only there, and on another site its levels may differ.", "The defect is neutral at every Fermi level, with no level found in the gap. No positive state was found to be stable in the gap. No negative state was found to be stable in the gap.", "Counting from the valence-band top, the study from r²SCAN+rVV10's energies, in the same gap, has no level in the gap.", "At a charge of 0, one Se atom nearby moves 1.2 Å, to lie between two empty sites, and then has 2 Zr at 2.57 Å.", "The remaining notes are on the crystal's structure and ground state.", "At its size, the gap in r²SCAN+rVV10 is typically 20 to 40% too narrow, by our tests, and can be under half the real one."]}, "run_times": {"this_property": ["Our DFT code, r²SCAN single point, 2 runs (8 atoms): 15 s (48 k-points) and 20 s (210 k-points) on 4 vCPUs (Intel Xeon).", "Our DFT code, r²SCAN single point with band energies (8 atoms, 120 k-points, bands at 191 k-points): 21 s on 16 vCPUs (Intel Xeon).", "Our DFT code, r²SCAN single point with band energies, 4 runs (8 atoms, 120 k-points): from 7 s (bands at 4 k-points) to 17 s (bands at 29 k-points) on 4 vCPUs, summing to 49 s.", "Our DFT code, HSE06 single point with band energies (8 atoms, 80 k-points, bands at 4 k-points): 56 s on 16 vCPUs (AMD EPYC).", "Our DFT code, r²SCAN DFPT Γ-point phonons, permittivity and Born charges with their ground state (8 atoms, 120 k-points, 480-point k-mesh for the density and further k-points of its own for the field's response): 7.6 min on 16 vCPUs (Intel Xeon).", "pydefect, finite-size charge corrections, 8 runs: 2 s each on 4 vCPUs (Intel Xeon), summing to 16 s.", "Its runs, timed or not, include those on the perfect crystal, and the semilocal search for the defect's structures."]}}